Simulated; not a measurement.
{"formula": "BaZnOTe", "space_group": "P6_3mc", "property": "dielectric response", "method": {"name": "r²SCAN perturbation theory for the field, and r²SCAN+rVV10 finite displacements for the vibrations, at 0 K", "program": "dft", "known_error": "In our tests against measurements, in r²SCAN, electronic permittivities of main-group and closed-shell compounds were typically 4% too high (65 crystals), and static ones under 20 were 4% off (85, mostly measured at room temperature)."}, "notes": ["The indices and the reflectance, at normal incidence, hold well below the gap and above the vibrations, and the polarisability is by Clausius and Mossotti's relation. A single permittivity is a mean over directions, and the single index and the reflectance follow from the mean electronic permittivity. The principal indices are listed lowest first, and the birefringence is their spread.", "Tensors have x along a and y in the plane of a and b, and a Born tensor is that of the atom at its site's listed position, with a row for each direction of the field.", "The listed frequencies are harmonic, at Γ and transverse, with each degenerate set given once. Stability away from Γ wasn't calculated.", "The static permittivity is for a cell that keeps its shape, so it leaves out any part from a piezoelectric strain.", "The values leave out spin–orbit coupling.", "The remaining notes are on the crystal's structure and ground state.", "The gap in r²SCAN+rVV10 is typically 20 to 30% too narrow, by our tests.", "With spin–orbit coupling a gap in r²SCAN+rVV10 is usually too narrow, so it needn't be nearer the real one than the gap without."], "values": {"static_permittivity": 11.1, "electronic_permittivity": 5.53, "ionic_permittivity": 5.53, "refractive_index": 2.35, "principal_refractive_indices": [2.141, 2.45, 2.45], "birefringence": 0.309, "reflectance_below_the_gap": 0.163, "electronic_polarisability_Å3_per_formula_unit": 14.6, "static_permittivity_tensor": [[12.4, 0, 0], [0, 12.4, 0], [0, 0, 8.36]], "electronic_permittivity_tensor": [[6.0, 0, 0], [0, 6.0, 0], [0, 0, 4.58]], "born_charges_e": [{"site": "Ba", "mean": 2.69, "tensor": [[2.68, 0, 0], [0, 2.68, 0], [0, 0, 2.72]]}, {"site": "Zn", "mean": 2.04, "tensor": [[2.25, 0, 0], [0, 2.25, 0], [0, 0, 1.61]]}, {"site": "O", "mean": -2.63, "tensor": [[-2.52, 0, 0], [0, -2.52, 0], [0, 0, -2.85]]}, {"site": "Te", "mean": -2.1, "tensor": [[-2.41, 0, 0], [0, -2.41, 0], [0, 0, -1.48]]}], "infrared_active_frequencies_cm-1": [74, 115, 145, 171, 273, 525], "permittivity_that_each_adds": [0.53, 0.92, 1.83, 0.02, 1.91, 0.32], "other_optical_frequencies_cm-1": [42, 61, 75, 110, 145, 177, 276, 578], "highest_polar_longitudinal_frequency_cm-1": 578}, "structure": {"cell": {"a": 4.302, "c": 12.691}, "sites": [["Ba", "2b", "1/3", "2/3", 0], ["Zn", "2a", 0, 0, 0.2037], ["O", "2a", 0, 0, 0.0549], ["Te", "2b", "1/3", "2/3", 0.285]], "relaxed_in": "r²SCAN+rVV10", "starting_structure": "a calculated one, made by putting other elements into a structure from the Materials Project or the Crystallography Open Database and relaxing it with the learned potential PET-OMat"}, "ground_state": {"method": "r²SCAN+rVV10", "program": "dft", "energy_above_hull_meV_per_atom": 34, "magnetic_order": "none"}, "notes_on_the_results": {"notes": ["Of the 5.53 that the ions add to the mean permittivity, 1.91 comes from the vibration at 273 cm⁻¹ (kinetic energy 93% O), 1.83 from that at 145 cm⁻¹ (68% Zn and 32% Te) and 0.92 from that at 115 cm⁻¹ (54% Ba and 45% Te). The lowest vibration that adds 0.1 or more is at 74 cm⁻¹ (54% Ba, 31% Te and 13% Zn), and adds 0.53. The polar vibrations' mean frequency, weighted by what each adds and taken over inverse squares, is 140 cm⁻¹.", "The lowest optical vibration's kinetic energy is 38% Te, 35% Ba and 24% Zn, and the highest one's 87% O and 13% Zn."]}, "run_times": {"this_property": ["r²SCAN+rVV10 finite-difference Γ-point phonons with their ground state (8 atoms, 147 k-points): 30 s on 16 vCPUs (AMD EPYC).", "r²SCAN DFPT permittivity and Born charges with their ground state (8 atoms, 147 k-points, 243-point k-mesh for the density and further k-points of its own for the field's response): 35 s on 16 vCPUs (AMD EPYC).", "Together these used 17 vCPU-minutes."]}}